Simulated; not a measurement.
{"step": "MoOCl4* + Si* → MoOCl3* + SiCl*", "covered_by": "Si*, 21 in the cell, or 16.9 a nm²", "face": "tetragonal MoSi₂(112)", "about": "Part of a network of reactions for the thermal atomic layer deposition of MoSi2 on itself. The slab was cut from the crystal at rev-vdW-DF2's lattice (a = 3.215, c = 7.867 Å), and is 8.3 Å thick, with its lowest 57% of atoms held and Si outermost. In rev-vdW-DF2 it had the lowest surface energy of 19 endings of 9 low-index faces that aren't polar, each in its smallest cell, at chemical potentials midway between those of the film's equilibria with its two neighbouring solids. In rev-vdW-DF2's tests of this slab with Cl, CO and an adatom, a finer k-mesh than the energies' moved an energy of adsorption by up to 0.02 eV (1.8%), a wider cell (where the site was the same) by 0.03 eV (2.3%), and more held layers by 0.09 eV (7.4%), where the percentages are of those energies' mean size. Its outer atoms shift off their symmetric places, in patterns that lie within 0.02 eV a cell of one another. The film is taken to be this form of the crystal, though it may grow in another, or be amorphous.", "method": "Plane-wave PAW DFT in our DFT code. rev-vdW-DF2 made the structures and vibrations, from starts that learned potentials proposed, and r²SCAN+rVV10, optB88-vdW and RPBE are single points on those structures. optB88-vdW is close kin to rev-vdW-DF2, so their agreement shows little. RPBE has no dispersion, so it binds large fragments too weakly, to the slab and to each other. A star marks what is adsorbed. Energies are electronic, with no zero-point energy unless they say so. PET-MAD ran with D3 dispersion. The slab is Mo24Si60, with its lowest 48 atoms held, in a cell of 1.24 nm² by 27.5 Å, with a dipole correction. Its k-mesh is 2×2 shifted for structures and 3×3 for energies, which are extrapolated from a Gaussian smearing of 0.2 eV. Each energy had a search for lower electronic states. rev-vdW-DF2's also tested for a magnet, and the other methods have spin only where it found one. In a bond or a structure the slab's atoms are marked (s) and the layer's (l), and z is from the slab's highest atom under the layer alone. Atoms count as bonded within 1.22 times the sum of their covalent radii plus 0.1 Å, and hollows of different stacking aren't told apart. Wavenumbers are with the slab held still, so by the reduced mass the stretch of a bond to one of its atoms is too low, by up to about half where that atom is much the lighter. The layer is held still too, so the stretch of a heavy atom's bond to one of its light atoms can be several times too low. The layer serves as the surface. Its atoms stay near their places in the lowest arrangement found in which all touch the slab, and none of the slab's moves by over about 1.8 Å. Each energy is taken against that layer alone. Whatever the equation names is added to the whole layer. Whether such a layer would form, or last at a process's temperature, isn't tested here. Each reactant and product is at its lowest found, in a cell of its own with the whole layer.", "the_layer_alone_in_rev-vdW-DF2": {"copies_by_their_bonds": {"Si to 1 Si": 10, "Si to 1 Mo and 2 Si": 5, "Si to 1 Mo and 3 Si": 2, "no bond to the slab": 2, "Si to 1 Mo and 1 Si": 1, "Si to 1 Mo and 4 Si": 1}, "contacts_of_bonding_length_between_copies": {"Si–Si": 33}, "it_rebuilds_the_face": "It moves atoms of the slab by up to about 1.6 Å."}, "search": "The learned potential PET-MAD began 18 scans and 40 guesses with the bonds half made, and refined the lowest. DFT tried 2 of its lowest paths, and a lower one may exist. Moves between sites are taken to be faster than the step.", "known_errors": ["Against 15 barriers of small molecules on Ru, Rh, Ir and NiAl, derived from measurements (three are those of functionals that match molecular beams, one of them RPBE), the mean absolute error was 0.41 eV (46% of the mean size) in rev-vdW-DF2, 0.50 (55%) in r²SCAN+rVV10, 0.35 (39%) in optB88-vdW and 0.16 (18%) in RPBE. On average rev-vdW-DF2 put the 7 from the gas 0.56 eV (77%) too low, the 5 splittings on the surface 0.29 eV (31%) too low and the 3 recombinations 0.28 eV (22%) too high. In rev-vdW-DF2, 29 differences between them of over 0.2 eV (0.87 on average) were 58% off, and 86% had the right sign. So rev-vdW-DF2 missed our pass mark (0.2 eV and 25%, with differences under 50% off and 85% right in sign). RPBE met it. Trends between faces are barely tested. No measured case had a halogen, a precursor or a large ligand, or was on Mo or a silicide.", "In all 26 whole reactions that were checked against tabulated enthalpies (of metal halides, carbonyls and RuO₄), all four methods put the way from the gaseous precursor to the film too far uphill, by a mean 1.6 to 1.9 eV a molecule (47% to 57% of the mean size). Their spread doesn't show this error, and how it's shared among the steps is unknown.", "That check is of clean faces. Among spectators only two values were checked, water's binding among O on Ru and CO's barrier to burning among O on Rh (with 0.44 of a layer, against the measured 0.5), and the mean absolute error was 0.18 eV (20% of the mean size) in rev-vdW-DF2, 0.33 (37%) in r²SCAN+rVV10, 0.18 (21%) in optB88-vdW and 0.27 (30%) in RPBE. These are too few for a pass.", "A lower arrangement may exist. A fragment that is no step's reactant has seldom had such a start.", "Of 161 random states and tops on covered faces, a search twice as long from another seed found one lower by over 0.1 eV for 29 (18%), by 1.12 eV at most, and only a higher one for 25. It found one for 1 of the 2 that had none.", "In 14 random cases with no spin in the narrower cells, VASP's r²SCAN+rVV10 gave the saddles' heights over their two ends within 0.008 eV of this program's on average (1.0% of their mean size), and 0.04 eV at worst."], "outcome": "The top is a saddle that was converged on DFT's forces, with a negative curvature along its mode. DFT relaxations from its two sides gave the structures before and after it. Those could stop at 0.05 eV/Å, so either may be a shelf and no true minimum. It's the highest point of a path of several stages, not all of which DFT followed.", "top_above_the_reactants_eV": {"covered": {"rev-vdW-DF2": 1.33, "r²SCAN+rVV10": 1.53, "optB88-vdW": 1.23, "RPBE": 0.98, "range": "0.55 eV, 43% of their mean size (0.30 eV without RPBE)"}, "clean": {"rev-vdW-DF2": 0.66, "r²SCAN+rVV10": 0.71, "optB88-vdW": 0.62, "RPBE": 0.8}}, "rates": {"about": "By transition-state theory, at kT/h over the highest in free energy of the top and the two sides, with no tunnelling, diffusion or count of equivalent paths. Where two fragments meet, a constant is per site, and is to be multiplied by both coverages. The adsorbate's atoms vibrate harmonically on a rigid slab, with imaginary modes and those under 50 cm⁻¹ raised to that, which understates the entropy of what is loosely bound. They leave out the layer's own vibrations and the entropy of its arrangements. The products apart have no energy here, so no rise to them is counted.", "°C": [200, 300, 400], "forward": {"rev-vdW-DF2_zero_point_change_to_the_top_eV": -0.02, "rev-vdW-DF2_prefactor_over_the_top_at_300_°C_per_s": "5.2e+13", "log10_rate_constant_per_s": {"rev-vdW-DF2": [-0.3, 2.2, 3.9], "r²SCAN+rVV10": [-2.4, 0.5, 2.5], "optB88-vdW": [0.8, 3.1, 4.7], "RPBE": [3.5, 5.3, 6.6], "range": [5.9, 4.8, 4.1], "range_without_RPBE": [3.2, 2.6, 2.2]}}}, "in_rev-vdW-DF2": {"apart": {"MoOCl4*": "Mo to 4 Si; Cl to 1 Si (×3); O to 2 Si", "Si*": "Si to 3 Si"}, "along_the_path": {"before": {"eV_against_the_top_on_the_structures_mesh": -0.03, "parting_Mo1–Cl5_Å": 2.49, "forming_Cl5–Si7_Å": 4.11, "bonded": "Mo to 1 Si; Cl to 1 Si; O to 1 Si; Si to 3 Si"}, "top": {"eV_against_the_top_on_the_structures_mesh": 0.0, "parting_Mo1–Cl5_Å": 2.48, "forming_Cl5–Si7_Å": 3.57, "bonded": "Mo to 1 Si; Cl to 1 Si; O to 1 Si; Si to 3 Si"}, "after": {"eV_against_the_top_on_the_structures_mesh": -0.54, "parting_Mo1–Cl5_Å": 2.8, "forming_Cl5–Si7_Å": 2.28, "bonded": "Mo to 1 Si; O to 1 Si; Si to 2 Si"}}, "at_the_top": {"bonds_to_the_slab_Å": {"Mo1–Si(l)": [2.56], "Cl5–Si(l)": [2.71], "O6–Si(l)": [1.68], "Si7–Si(l)": [2.33, 2.37, 2.9]}, "own_bonds_Å": {"Mo1–Cl2": 2.37, "Mo1–Cl3": 2.4, "Mo1–Cl4": 2.29, "Mo1–Cl5": 2.48, "Mo1–O6": 1.86}, "bader_charge_e": -1.17, "bader_charges_e": {"Mo1": 1.8, "Cl2": -0.54, "Cl3": -0.56, "Cl4": -0.44, "Cl5": -0.55, "O6": -1.27, "Si7": 0.38}, "work_function_eV": {"the_layer_alone": 4.61, "with_it": 5.59}, "moment_of_the_cell_μB": 1.16, "wavenumbers_cm-1": "75i 29 45 53 64 78 94 119 130 142 159 185 238 244 273 288 304 312 374 412 664", "structure_Å": "Mo1 0.00 0.00 4.30; Cl2 -0.95 -2.17 4.17; Cl3 0.93 2.20 4.16; Cl4 0.20 -0.06 6.59; Cl5 2.32 -0.87 4.33; O6 -1.47 0.71 3.40; Si7 2.05 -4.35 3.57; Si(l) 0.95 -0.62 2.01; Si(l) -1.95 1.10 1.84; Si(l) 2.63 -5.39 0.93; Si(l) 1.50 -2.86 1.82; Si(l) 4.06 -4.15 2.43"}}, "notes": ["The equation's Si* is a further atom on the whole layer, which is often bound more weakly than the layer's own, and its coverage isn't the layer's. Handing the same piece to the layer's own atoms is another step, the plain splitting."], "doubts": ["Some of these results are doubtful; see the notes after them."], "notes_on_the_results": {"doubts": ["MoOCl4* moves distant atoms of the slab or the layer by up to 0.76 Å, so its energy may include a change of the face itself.", "MoOCl4* on the clean face moves distant atoms of the slab by up to 0.46 Å, so its energy may include a change of the face itself.", "On PET-MAD 17 of 64 starts of MoOCl4* on the clean face broke up, so it may split as it lands. Its state is only the lowest that stayed whole.", "Si* moves distant atoms of the slab or the layer by up to 0.55 Å, so its energy may include a change of the face itself.", "The top moves distant atoms of the slab or the layer by up to 0.72 Å, so its energy may include a change of the face itself.", "Past the top the new bond has formed, but the products are still joined. DFT didn't follow the rest of the way, so the barrier may be too low."]}, "run_times": ["a search for a fragment's layers with the learned potential PET-MAD (113 atoms): 2,237 s on 16 vCPUs (AMD EPYC).", "anneals by molecular dynamics, and relaxations with a learned potential, and not DFT (105 atoms): 147 s on one shared H100.", "relaxations with a learned potential, and not DFT (105 atoms): 1 s on one shared H100.", "rev-vdW-DF2 relaxation of a slab in our DFT code, 5 runs (105 atoms): 83 to 467 s each on 16 vCPUs (AMD EPYC, Intel Xeon).", "rev-vdW-DF2 single point on a slab in our DFT code, with a search for lower electronic states, 5 runs (105 atoms): 18 to 368 s each on 16 vCPUs (AMD EPYC).", "a search for a fragment's poses with the learned potential PET-MAD (111 atoms): 1,326 s on 16 vCPUs (Intel Xeon).", "a search for a step's saddles with the learned potential PET-MAD (112 atoms): 2,033 s on 16 vCPUs (AMD EPYC).", "rev-vdW-DF2 search for a saddle and its ends in our DFT code, with the learned potential PET-MAD choosing the steps (112 atoms): 3,056 s on 16 vCPUs (AMD EPYC).", "r²SCAN+rVV10 single point on a slab in our DFT code, with a search for lower electronic states, 2 runs (105 atoms): 290 to 304 s each on 16 vCPUs (Intel Xeon).", "optB88-vdW single point on a slab in our DFT code, with a search for lower electronic states, 2 runs (105 atoms): 37 to 52 s each on 16 vCPUs (AMD EPYC).", "RPBE single point on a slab in our DFT code, with a search for lower electronic states, 2 runs (105 atoms): 45 to 76 s each on 16 vCPUs (Intel Xeon).", "rev-vdW-DF2 single point on a slab in our DFT code, with a search for lower electronic states (112 atoms): 194 s on 32 vCPUs (AMD EPYC).", "r²SCAN+rVV10 single point on a slab in our DFT code, with a search for lower electronic states (112 atoms): 518 s on 32 vCPUs (Intel Xeon).", "optB88-vdW single point on a slab in our DFT code, with a search for lower electronic states (112 atoms): 250 s on 32 vCPUs (AMD EPYC).", "RPBE single point on a slab in our DFT code, with a search for lower electronic states (112 atoms): 204 s on 32 vCPUs (AMD EPYC).", "rev-vdW-DF2 force constants of an adsorbate by finite differences in our DFT code, 2 runs (112 atoms): 417 to 2,549 s each on 16 vCPUs (AMD EPYC, Intel Xeon)."]}